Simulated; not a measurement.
{"formula": "Cu2CdSiSeS3", "space_group": "Cm", "property": "Seebeck coefficient against doping and temperature", "of": {"carriers": "electrons"}, "method": {"name": "Boltzmann equation at a constant relaxation time, on HSE06's bands with spin–orbit coupling, as our own script fitted them to its levels and r²SCAN's", "program": "The DFT code and BoltzTraP2 26.3.1"}, "notes": ["BoltzTraP2 interpolated the bands from 577 k-points that symmetry leaves distinct, and misses further points near the edges by about 2 meV.", "Each mass is that of one parabolic band with as many electrons and the same conductivity or Seebeck coefficient.", "The values without an axis are for grains of all orientations side by side. In so low a symmetry the axes are the conductivity's principal ones, which are found anew at each doping and temperature.", "While one sign of carrier conducts, the coefficient depends on how the relaxation time changes with energy, and not on its length. The second set of values has scattering in proportion to the density of states, which in doped crystals missed measurements by more, nearly always falling short, and sometimes had the wrong sign.", "Doping only moves the Fermi level in the static crystal's bands, which is crude at 10²¹ per cm³. Phonon drag and polarons are left out, and whether the crystal can be so doped or so heated isn't calculated.", "The remaining notes are on the crystal's structure and ground state.", "r²SCAN puts Cu's and Ag's filled d levels too high, so such a compound's gap is typically 0.6 to 1.1 eV too narrow, and can close."], "caution": "Some of these results are doubtful; see the notes after them.", "structure": {"cell": {"a": 7.823, "b": 7.805, "c": 6.473, "beta": 126.49}, "sites": [["Cu", "4b", 0, 0.2357, 0], ["Cd", "2a", 0.4908, 0, 0.4784], ["Si", "2a", 0.9813, 0, 0.4806], ["Se", "2a", 0.3443, 0, 0.7537], ["S", "2a", 0.8945, 0, 0.7394], ["S", "4b", 0.3595, 0.2823, 0.2265]], "relaxed_in": "r²SCAN", "starting_structure": "a calculated one from the Open Quantum Materials Database"}, "values": {"net_doping_per_cm3": [1e+18, 1e+19, 1e+20, 1e+21], "seebeck_coefficient_microvolt_per_K": {"300 K": [-294, -122, -32, null], "600 K": [-385, -197, -65, null], "900 K": [-442, -250, -101, null]}, "seebeck_coefficient_with_scattering_by_density_of_states_microvolt_per_K": {"300 K": [-242, -83, -11, null], "600 K": [-330, -147, -24, null], "900 K": [-381, -191, -40, null]}, "seebeck_coefficient_by_axis_microvolt_per_K": {"best conducting": {"300 K": [-296, -124, -34, null], "600 K": [-389, -201, -70, null], "900 K": [-448, -256, -109, null]}, "second": {"300 K": [-293, -121, -31, null], "600 K": [-383, -196, -62, null], "900 K": [-439, -247, -96, null]}, "third": {"300 K": [-292, -120, -31, null], "600 K": [-383, -195, -63, null], "900 K": [-439, -247, -95, null]}}, "conductivity_over_relaxation_time_1e18_per_ohm_m_s": {"300 K": [0.13, 1.2, 9.8, null], "600 K": [0.12, 1.2, 9.5, null], "900 K": [0.11, 1.1, 9.1, null]}, "conductivity_over_relaxation_time_by_axis_1e18_per_ohm_m_s": {"best conducting": {"300 K": [0.14, 1.3, 11, null], "600 K": [0.13, 1.3, 11, null], "900 K": [0.12, 1.2, 11, null]}, "second": {"300 K": [0.13, 1.3, 9.6, null], "600 K": [0.12, 1.2, 9.3, null], "900 K": [0.11, 1.1, 8.9, null]}, "third": {"300 K": [0.12, 1.1, 8.5, null], "600 K": [0.11, 1.1, 8.3, null], "900 K": [0.1, 0.98, 7.9, null]}}, "fermi_level_above_the_conduction_band_bottom_eV": {"300 K": [-0.02, 0.07, 0.32, null], "600 K": [-0.1, 0.04, 0.31, null], "900 K": [-0.2, -0.01, 0.29, null]}, "conductivity_mass_in_electron_masses": {"300 K": [0.22, 0.23, 0.29, null], "600 K": [0.23, 0.24, 0.3, null], "900 K": [0.25, 0.26, 0.31, null]}, "seebeck_mass_in_electron_masses": {"300 K": [0.21, 0.21, 0.23, null], "600 K": [0.21, 0.22, 0.24, null], "900 K": [0.22, 0.23, 0.26, null]}, "highest_power_factor_over_relaxation_time_1e10_W_per_m_K2_s": {"300 K": 1.8, "600 K": 5.0, "900 K": 13}, "doping_at_that_power_factor_per_cm3": {"300 K": 8e+18, "600 K": 2e+19, "900 K": 3e+20}, "seebeck_coefficient_at_that_power_factor_microvolt_per_K": {"300 K": -134, "600 K": -136, "900 K": -79}, "with_a_coefficient_of_at_least_100_microvolt_per_K": {"highest_power_factor_over_relaxation_time_1e10_W_per_m_K2_s": {"900 K": 9.3}, "doping_at_that_power_factor_per_cm3": {"900 K": 1e+20}, "seebeck_coefficient_at_that_power_factor_microvolt_per_K": {"900 K": -101}}, "gap_of_these_bands_eV": 2.08}, "ground_state": {"method": "r²SCAN", "program": "dft", "energy_above_hull_meV_per_atom": 14, "magnetic_order": "none"}, "notes_on_the_results": {"notes": ["The bands are r²SCAN's, corrected by a fit to HSE06's own levels at 62 k-points. Near the edges the fit misses a point that is left out of it by about 8 meV, on average.", "The bands have a gap of 2.08 eV, against a gap of 1.24 eV in r²SCAN with spin–orbit coupling.", "Within 0.3 eV of their bottom, the conduction bands have minima at Γ (one valley). Near the valence band's top the fit misses one of HSE06's own levels by 30 meV.", "A null Seebeck coefficient at one doping is where the Fermi level would lie over 0.5 eV beyond the gap, which wasn't calculated.", "The highest power factor is sought among the dopings of 10¹⁷ to 10²¹ per cm³ that give the coefficient the carriers' own sign, and leave the Fermi level within 0.5 eV of the gap. At 900 K it is still rising at one of those limits. At 900 K its coefficient is under 100 μV/K in size, so the carriers' own conduction of heat would leave a poor thermoelectric."], "on_the_method": {"known_error": "In our only tests with gaps over 1 eV in r²SCAN, on three oxides and TiCoSb, whose gaps reach 2.2 eV, it fell short of all 14 measured coefficients, typically by a third."}}, "run_times": {"this_property": ["r²SCAN+SOC single point with band energies, 7 runs (8 atoms, 60 k-points): from 12 s (bands at 10 k-points) to 40 s (bands at 133 k-points) on 16 vCPUs (AMD EPYC), summing to 3.5 min.", "r²SCAN+SOC single point with band energies (8 atoms, 60 k-points, bands at 5 k-points): 32 s on 4 vCPUs (AMD EPYC).", "Gaussian-process model of a hybrid's correction to the bands, 4 runs: 4 to 6 s each on 4 vCPUs (Intel Xeon), summing to 20 s.", "HSE06+SOC single point with band energies, 3 runs (8 atoms, 3×3×3 k-mesh, light settings): from 2.4 min (bands at 16 k-points) to 3.0 min (bands at 20 k-points) on 16 vCPUs (AMD EPYC), summing to 7.8 min.", "BoltzTraP2, band interpolation and Boltzmann transport (8 atoms, 12 bands, 577 irreducible k-points): 28 s on 4 vCPUs (Intel Xeon).", "BoltzTraP2, band interpolation and search for valleys (8 atoms, 12 bands, 577 irreducible k-points): 25 s on 4 vCPUs (Intel Xeon).", "Together these used 3.1 vCPU-hours."]}}